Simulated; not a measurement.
{"formula": "Rb6KO4", "space_group": "P6_3mc", "property": "orbital make-up of the electronic states", "method": {"name": "r²SCAN+rVV10, with Löwdin's projections of the states", "program": "our DFT code", "known_error": "In our tests on 61 crystals, our DFT code and VASP agreed within 0.05 eV on a centre and 1 point on a share nine times in ten, but another choice of orbitals often changes a share by 10 to 60% of itself, and typically moves a centre by 0.1 eV, or by 0.3 for an early metal's d and 0.7 for a metal's p."}, "notes": ["Our DFT code projects the states on free atoms' orbitals, made orthogonal by Löwdin's method, and our own script averages over energy, so counts and shares are approximate.", "A shell's centre is the mean energy of the middle 80% of its filled states, over all its element's atoms, and its marks are the means around their 10% and 90% points. Its count includes its share of the bonds, so a formally empty shell has one too.", "What a shell has below the lowest energy that is counted, as in the 2s bands of N, O and F, is left out, so its count can be short.", "Energies are from the Fermi level, and states are counted down to −12 eV, or −17 for Rb 4p and K 3p. A shell may have gaps between its marks, so its centre is a mean and needn't be a level. Weight in a distant band can pull a mark far out, and the centre too.", "Densities of states are of both spins, and are converged to about 5%, except beside narrow peaks and in dips. Those at the Fermi level are averaged over about 0.1 eV, so beside a steep edge they take in its tail.", "The empty d shells of Rb and K aren't projected on, though those of Ca, Sr and Ba are. So the other atoms' figures take in part of that weight, and can read up to about a fifth higher than they would beside one of those three.", "The rest of the states lies in shells that aren't named, such as most elements' outer s, or in no orbital, as between the atoms. Most metals' empty p shells aren't projected on, so their neighbours' counts and shares take in part of that weight.", "These states are calculated without spin–orbit coupling, which would split Rb 4p.", "The remaining notes are on the crystal's structure and ground state.", "r²SCAN+rVV10 can give a metal moments that are too large, or that the real one lacks, and can choose the wrong order."], "caution": "The crystal's structure or ground state is in some doubt; see the notes after the results.", "values": {"filled_shells": {"Rb 4p": {"electrons_per_atom": 6.0, "centre_eV": -10.88, "lower_mark_eV": -11.5, "upper_mark_eV": -10.4}, "K 3p": {"electrons_per_atom": 6.0, "centre_eV": -12.76, "lower_mark_eV": -12.9, "upper_mark_eV": -12.3}, "O 2p": {"electrons_per_atom": 5.3, "centre_eV": -0.64, "lower_mark_eV": -1.2, "upper_mark_eV": -0.2}}, "states_at_the_fermi_level_per_eV_per_atom": 0.89, "mean_states_per_eV_per_atom_in_ranges_from_the_fermi_level": {"−1.5 to 0 eV": 1.36, "−0.3 to 0 eV": 0.91, "0 to 0.3 eV": 0.3, "0 to 1.5 eV": 0.06}, "shares_at_the_fermi_level_percent": {"O 2p": 92, "the rest": 8}, "states_at_the_fermi_level_per_eV_per_atom_of_its_element": {"O 2p": 2.26}}, "structure": {"cell": {"a": 9.338, "c": 6.84}, "sites": [["Rb", "6c", 0.1405, 0.8595, 0], ["Rb", "6c", 0.4642, 0.5358, 0.3331], ["K", "2b", "1/3", "2/3", 0.7217], ["O", "2b", "1/3", "2/3", 0.0878], ["O", "6c", 0.1822, 0.8178, 0.5918]], "relaxed_in": "r²SCAN+rVV10", "starting_structure": "a calculated one from the Alexandria database"}, "ground_state": {"method": "r²SCAN+rVV10", "program": "our DFT code", "energy_above_hull_meV_per_atom": 39, "magnetic_order": "ferromagnetic", "kind_of_order_is_decided_in_this_method": false}, "notes_on_the_results": {"notes": ["Within 1.5 eV of the Fermi level the density of states, per eV and atom and averaged over about 0.1 eV, is highest (2.65) at −0.55 eV. It stays above half of that from −0.93 to −0.28 eV. Within 1.5 eV of the Fermi level it is lowest (0.000) at +1.20 eV.", "The remaining notes are on the crystal's structure and ground state.", "The magnetic order is undecided, since no other order was obtained on this structure.", "A distortion to a lower symmetry strains the crystal by up to 0.8% and shifts atoms by up to 0.09 Å, which is averaged out in the structure that is given.", "The ground state's Fermi level lies about 0.2 eV below a gap of about 2.0 eV, with 2 holes between them for every 22 atoms. The crystal's carriers and moments are those of holes in its anions' p bands. A functional without exact exchange spreads such holes too far, and so can a hybrid on the same symmetric structure. A real crystal would probably trap them, on single anions or in bonds between two, and not be a magnetic metal."]}, "run_times": {"this_property": ["Our DFT code, r²SCAN+rVV10 single point with density of states (22 atoms, 5×5×5 k-mesh, 640-point k-mesh for the density of states, spin-polarised): 7.5 min on 16 vCPUs (Intel Xeon)."]}}